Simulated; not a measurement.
{"material": "amorphous SiO₂/largely crystalline HfO₂ with an oxide layer of Ag, at 10.9×10¹⁴ cations/cm²", "family": "thinner and thicker dipole layers between amorphous silica and largely crystalline hafnia", "design": {"dopant": "Ag", "codopant": null, "share": 50, "cations": 12}, "added_cations_1e14_per_cm2": {"Ag": 10.88}, "method": "Learned potentials made this structure. NEP89 quenched the two films, and PET-MAD relaxed them, and then, with every mass set to 25 u, melted the middle of the stack at 5000 K, held it at 3200 K for 4.5 ps, cooled it to 1400 K in 9 ps and then to 100 K, and relaxed it. r²SCAN at 500 eV (PAW, Γ point, dipole correction) then relaxed it for up to 12 steps, towards 0.12 eV/Å. Atoms tagged 0 stayed where the potentials put them, and those tagged 2 moved as one body. The undoped stacks' and crystalline oxides' values were calculated beforehand in the DFT code, with the same PAW files. A threshold shift is the vacuum step of a blank, which is the same stack with a layer of HfO₂, less this stack's. The blank's layer has as many cations as this one. What HSE06 adds to the blank is taken from a blank with eight. No cell was tested for whether bonds still join the silica to the hafnia.", "check_against_measurements": "At this dose the method failed its check. With La, Al and Y, mean shifts from the blank were 0.37 V off, where predicting no shift gives 0.29, though the three came out in the measured order. From the stack with no layer, which wasn't the check's zero, they were 0.20 V off. The measured values were interpolated or scaled from other doses, and the other elements and quantities are unchecked at this one. No measured shift was compared for Ag.", "limits": "There is no silicon channel, gate metal or fixed charge, and the layer was put at the interface by hand. The potentials have no explicit long-range electrostatics. PET-MAD's energies favour large dipoles more than r²SCAN's do, so it probably exaggerates differences between layers. The slab's free faces can set its gap. The melt's height is fixed by an assumed volume for each oxide, which the added thickness mostly repeats.", "note": "This is one small glass. Its step scatters from glass to glass by 0.6 to 1.2 V, depending on the layer, so only the mean of many is a prediction. A state's shares are as the DFT code divides it among the atoms, and another division would give other shares.", "zero_of_the_shifts": "The blank only adds HfO₂ to HfO₂, which should shift nothing, yet its vacuum step lies 0.41 ± 0.05 V from that of the stack with no layer, for an unknown cause. So the zero of these shifts is unsure by about that much, and those from the blank were mostly more negative than the measured ones.", "threshold_shift_of_all_cells_V": {"mean": -1.134, "standard_error": 0.082, "cells": 111, "mean_from_the_stack_with_no_layer": -0.73}, "r2SCAN": {"vacuum_step_hafnia_less_silica_eV": 0.4, "slab_gap_eV": 1.697, "highest_filled_state_shares": {"Si": 0.01, "O": 0.45, "Hf": 0.01, "Ag": 0.52}, "lowest_empty_state_shares": {"Si": 0.06, "O": 0.42, "Hf": 0.01, "Ag": 0.51}, "threshold_shift_V": -2.329, "largest_force_left_eV_per_angstrom": 0.269, "dopants": {"Ag": {"effective_coordination_number": 2.99, "oxygen_bond_angstrom": 2.265, "share_of_its_oxygens_on_Si": 0.64, "share_of_its_oxygens_on_Hf": 0.52}}, "Si_O_Si_bridges": 41, "oxygens_on_one_Si": 14, "O_O_bonds": 0}, "structure_from_the_learned_potentials": {"cell_angstrom": [10.5, 10.5, 30.0], "elements": "Si Si O O Si O O Si O Si Si Si O O O O Si Si O O O O Si O O O O O Si O Si O O O O O Si O Si O Si O O O O O O O O O Si O Si Si Si Si O Si O O O O O Si Si O O O O O O Si O Hf O Hf O O O O O O O O O Hf O Hf Hf O O O O O O Hf Hf O Hf Hf O O O O O O Hf Hf O Hf Hf Hf O O Hf O Hf O O Hf O Hf O O Hf Hf O Hf O O O O O O Hf O O O O Hf O Hf O O Ag Ag O Ag Ag Ag Ag Ag O Ag Ag Ag Ag O Ag O O O", "tags": "011000010001101000101101010110100101011010111000000101110001111011010101222121111121211212211212111121122221112122212222222212112221112211221111111111111111111111", "positions_angstrom": [[4.136, 7.156, 6.589], [7.064, 6.696, 13.385], [7.315, 1.584, 10.544], [8.192, 3.64, 8.907], [0.783, 10.255, 6.241], [3.46, 0.611, 9.273], [5.888, 6.121, 8.808], [3.389, 5.279, 17.134], [10.328, 5.417, 8.186], [1.398, 2.364, 6.735], [1.23, 7.497, 6.16], [4.185, 6.517, 11.937], [8.876, 9.336, 11.556], [1.045, 3.868, 6.311], [2.628, 2.87, 10.392], [9.166, 0.664, 9.106], [3.33, 0.616, 7.666], [4.938, 7.411, 9.204], [2.692, 6.904, 12.452], [4.761, 0.127, 7.126], [3.638, 2.315, 14.147], [5.873, 1.566, 12.872], [5.347, 4.935, 7.786], [3.427, 0.796, 11.938], [4.253, 4.158, 8.695], [7.292, 7.989, 14.371], [7.31, 9.97, 7.342], [9.496, 7.443, 9.767], [9.173, 7.779, 11.363], [4.71, 5.647, 6.47], [8.324, 2.917, 10.344], [0.608, 2.029, 8.116], [0.932, 1.259, 5.606], [1.148, 0.736, 10.42], [3.703, 7.352, 8.148], [3.924, 5.09, 11.205], [5.804, 9.42, 7.41], [5.117, 2.884, 10.782], [1.28, 6.316, 11.827], [8.168, 1.87, 6.961], [0.017, 1.488, 9.534], [9.794, 10.191, 6.837], [4.445, 5.381, 18.584], [0.384, 1.231, 14.282], [6.628, 9.391, 20.023], [0.265, 6.257, 5.717], [1.03, 7.616, 7.79], [5.348, 8.243, 6.342], [2.071, 10.156, 7.259], [5.714, 8.797, 8.914], [7.937, 3.423, 7.334], [9.892, 2.609, 10.549], [8.584, 0.428, 7.584], [2.705, 1.238, 10.57], [3.938, 3.819, 10.241], [10.246, 1.274, 15.75], [6.418, 3.913, 7.157], [10.377, 4.962, 6.624], [2.784, 7.264, 5.732], [4.561, 7.558, 10.74], [9.394, 2.652, 16.075], [7.545, 3.632, 11.629], [0.884, 4.915, 12.46], [0.256, 6.779, 8.955], [4.262, 1.071, 13.363], [0.06, 7.407, 12.228], [2.973, 2.084, 7.036], [7.919, 6.906, 11.953], [0.846, 8.879, 5.39], [1.305, 6.403, 10.175], [8.918, 4.305, 6.379], [6.38, 2.43, 11.613], [3.507, 0.349, 24.546], [10.127, 7.347, 23.083], [5.993, 2.097, 22.782], [8.989, 5.628, 20.334], [5.99, 5.596, 22.79], [4.713, 7.066, 20.84], [7.546, 4.169, 19.942], [4.821, 3.822, 20.869], [2.505, 3.958, 17.336], [1.835, 6.554, 19.764], [0.742, 9.095, 22.79], [7.551, 5.366, 14.167], [0.739, 5.598, 22.796], [0.893, 7.177, 18.151], [0.832, 0.955, 16.929], [2.214, 2.098, 24.174], [8.251, 8.915, 16.878], [8.755, 3.846, 24.551], [8.716, 2.102, 22.587], [6.788, 0.128, 17.341], [6.95, 1.798, 19.403], [3.469, 2.104, 22.59], [8.963, 0.231, 16.003], [10.126, 3.847, 23.079], [3.216, 2.167, 20.518], [2.427, 6.594, 17.06], [7.911, 1.793, 17.328], [8.657, 2.309, 20.487], [5.992, 9.096, 22.787], [6.891, 7.611, 17.507], [9.87, 3.829, 20.956], [3.467, 9.095, 22.594], [3.505, 3.846, 24.549], [8.713, 5.596, 22.594], [2.213, 5.596, 24.179], [5.447, 0.307, 19.116], [9.567, 0.331, 20.801], [8.548, 8.888, 20.519], [2.212, 9.095, 24.178], [0.387, 0.261, 18.835], [8.755, 0.35, 24.541], [8.754, 7.347, 24.553], [7.462, 9.095, 24.175], [9.889, 7.418, 20.946], [10.13, 0.347, 23.074], [6.314, 3.846, 24.6], [3.464, 5.596, 22.593], [7.464, 2.098, 24.171], [3.504, 7.346, 24.547], [4.88, 0.348, 23.076], [6.316, 0.349, 24.6], [1.064, 3.845, 24.606], [3.264, 5.524, 20.496], [7.462, 5.596, 24.178], [7.52, 7.054, 20.105], [5.79, 3.664, 19.068], [1.067, 0.348, 24.601], [1.064, 7.349, 24.61], [6.314, 7.347, 24.603], [1.212, 9.045, 18.518], [4.655, 0.589, 20.919], [1.772, 1.038, 19.896], [4.876, 3.846, 23.075], [8.716, 9.093, 22.592], [2.236, 3.851, 20.56], [9.852, 7.763, 16.532], [0.742, 2.099, 22.787], [4.876, 7.345, 23.077], [6.691, 3.357, 17.206], [5.742, 7.703, 19.264], [9.076, 9.4, 18.616], [4.416, 2.119, 18.758], [2.942, 1.898, 16.487], [6.915, 10.019, 13.656], [4.588, 9.141, 18.358], [1.509, 3.092, 13.567], [5.264, 3.224, 15.457], [8.475, 5.564, 16.316], [5.516, 7.058, 15.802], [10.184, 7.535, 14.452], [9.83, 5.806, 18.541], [9.512, 4.795, 13.523], [9.856, 0.032, 12.943], [0.292, 4.031, 17.389], [6.903, 9.746, 10.641], [9.441, 1.9, 18.672], [4.393, 9.7, 16.251], [5.442, 6.543, 12.948], [4.378, 5.256, 15.882], [4.547, 10.239, 14.184]]}, "structure_after_r2SCAN": {"cell_angstrom": [10.5, 10.5, 30.0], "elements": "Si Si O O Si O O Si O Si Si Si O O O O Si Si O O O O Si O O O O O Si O Si O O O O O Si O Si O Si O O O O O O O O O Si O Si Si Si Si O Si O O O O O Si Si O O O O O O Si O Hf O Hf O O O O O O O O O Hf O Hf Hf O O O O O O Hf Hf O Hf Hf O O O O O O Hf Hf O Hf Hf Hf O O Hf O Hf O O Hf O Hf O O Hf Hf O Hf O O O O O O Hf O O O O Hf O Hf O O Ag Ag O Ag Ag Ag Ag Ag O Ag Ag Ag Ag O Ag O O O", "tags": "011000010001101000101101010110100101011010111000000101110001111011010101222121111121211212211212111121122221112122212222222212112221112211221111111111111111111111", "positions_angstrom": [[4.136, 7.156, 6.589], [6.988, 6.825, 13.358], [7.306, 1.597, 10.538], [8.192, 3.64, 8.907], [0.783, 10.255, 6.241], [3.46, 0.611, 9.273], [5.888, 6.121, 8.808], [2.737, 5.156, 16.571], [10.328, 5.417, 8.186], [1.398, 2.364, 6.735], [1.23, 7.497, 6.16], [4.123, 6.554, 11.939], [8.82, 9.382, 11.331], [1.045, 3.868, 6.311], [2.618, 2.884, 10.366], [9.166, 0.664, 9.106], [3.33, 0.616, 7.666], [4.938, 7.411, 9.204], [2.623, 6.922, 12.427], [4.761, 0.127, 7.126], [3.455, 2.147, 14.027], [5.811, 1.652, 12.847], [5.347, 4.935, 7.786], [3.431, 0.735, 11.826], [4.253, 4.158, 8.695], [7.206, 8.143, 14.309], [7.31, 9.97, 7.342], [9.454, 7.405, 9.709], [9.117, 7.819, 11.278], [4.71, 5.647, 6.47], [8.326, 2.925, 10.348], [0.608, 2.029, 8.116], [0.932, 1.259, 5.606], [1.13, 0.73, 10.386], [3.703, 7.352, 8.148], [3.925, 5.107, 11.215], [5.804, 9.42, 7.41], [5.126, 2.915, 10.732], [1.214, 6.334, 11.802], [8.168, 1.87, 6.961], [0.001, 1.498, 9.528], [9.794, 10.191, 6.837], [3.714, 5.152, 18.033], [0.049, 1.483, 13.984], [6.052, 9.412, 19.585], [0.265, 6.257, 5.717], [1.03, 7.616, 7.79], [5.348, 8.243, 6.342], [2.071, 10.156, 7.259], [5.714, 8.797, 8.914], [7.937, 3.423, 7.334], [9.896, 2.631, 10.532], [8.584, 0.428, 7.584], [2.673, 1.253, 10.532], [3.924, 3.84, 10.244], [9.779, 1.411, 15.383], [6.418, 3.913, 7.157], [10.377, 4.962, 6.624], [2.784, 7.264, 5.732], [4.515, 7.57, 10.721], [8.83, 2.725, 15.661], [7.549, 3.653, 11.621], [0.768, 4.946, 12.403], [0.256, 6.779, 8.955], [4.227, 1.002, 13.239], [0.013, 7.471, 12.123], [2.973, 2.084, 7.036], [7.844, 7.019, 11.923], [0.846, 8.879, 5.39], [1.307, 6.414, 10.151], [8.918, 4.305, 6.379], [6.37, 2.47, 11.588], [2.857, 0.316, 24.068], [9.477, 7.314, 22.605], [5.343, 2.064, 22.304], [8.333, 5.608, 19.922], [5.341, 5.563, 22.312], [4.108, 6.975, 20.311], [6.895, 4.148, 19.56], [4.155, 3.78, 20.417], [1.898, 3.781, 16.466], [1.243, 6.594, 19.4], [0.092, 9.062, 22.312], [7.427, 5.482, 14.106], [0.089, 5.565, 22.318], [0.316, 7.187, 17.767], [0.313, 1.065, 16.603], [1.564, 2.065, 23.696], [7.745, 8.902, 16.322], [8.105, 3.813, 24.073], [8.066, 2.069, 22.109], [6.289, 0.128, 16.866], [6.336, 1.8, 18.926], [2.819, 2.071, 22.112], [8.538, 0.276, 15.572], [9.476, 3.814, 22.602], [2.584, 2.096, 20.045], [1.737, 6.441, 16.63], [7.366, 1.825, 16.859], [8.021, 2.282, 20.038], [5.342, 9.063, 22.309], [6.388, 7.691, 17.118], [9.254, 3.792, 20.482], [2.817, 9.062, 22.116], [2.855, 3.814, 24.071], [8.063, 5.563, 22.116], [1.563, 5.563, 23.701], [4.872, 0.295, 18.642], [8.944, 0.312, 20.359], [7.968, 8.88, 20.045], [1.563, 9.062, 23.7], [-0.207, 0.195, 18.4], [8.105, 0.316, 24.063], [8.104, 7.314, 24.075], [6.812, 9.062, 23.697], [9.282, 7.389, 20.479], [9.48, 0.314, 22.596], [5.664, 3.813, 24.122], [2.814, 5.563, 22.115], [6.814, 2.065, 23.693], [2.854, 7.313, 24.07], [4.23, 0.314, 22.598], [5.666, 0.316, 24.122], [0.414, 3.812, 24.128], [2.645, 5.476, 20.005], [6.812, 5.562, 23.7], [6.911, 7.047, 19.685], [5.164, 3.624, 18.647], [0.417, 0.315, 24.123], [0.414, 7.316, 24.132], [5.664, 7.314, 24.125], [0.74, 9.063, 18.01], [4.047, 0.563, 20.427], [1.116, 0.956, 19.569], [4.226, 3.814, 22.597], [8.066, 9.06, 22.114], [1.61, 3.791, 19.782], [9.39, 7.775, 16.202], [0.092, 2.066, 22.309], [4.227, 7.312, 22.599], [6.219, 3.474, 16.854], [5.185, 7.736, 18.845], [8.559, 9.367, 18.175], [3.791, 2.071, 18.279], [2.564, 1.512, 16.191], [7.066, 10.279, 13.601], [4.0, 9.126, 17.935], [1.486, 3.56, 14.087], [4.865, 3.22, 15.242], [8.185, 5.32, 16.226], [5.184, 6.606, 15.815], [10.149, 7.54, 14.284], [9.264, 5.775, 18.166], [9.44, 4.666, 13.669], [9.737, 0.177, 12.643], [0.048, 3.745, 17.86], [6.671, 9.747, 10.846], [8.843, 1.887, 18.239], [4.038, 9.464, 15.825], [5.371, 6.665, 12.946], [3.72, 5.262, 15.296], [4.612, 10.12, 13.902]]}, "run_times": ["melt and quench of 2 cells with the learned potential PET-MAD, 64 runs (162 atoms): 2,714 to 6,648 s each on 4 vCPUs (AMD EPYC, Intel Xeon).", "r²SCAN relaxation, 126 runs (162 atoms): 126 to 1,139 s each on 16 vCPUs (AMD EPYC, Intel Xeon).", "HSE06 single point, 3 runs (162 atoms): 479 to 527 s each on 16 vCPUs (AMD EPYC)."]}